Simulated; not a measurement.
{"formula": "K2MgV2O7", "space_group": "P4_2/mnm", "property": "lattice thermal conductivity", "of": {"temperature_K": 300}, "method": {"name": "the phonons' Boltzmann equation with three-phonon, four-phonon and isotope scattering, and wave-like tunnelling between branches, on forces from r²SCAN", "program": "The DFT code, phono3py 4.13 and FourPhonon 1.3, with our own scripts for the force constants", "known_error": "In our tests near 300 K, some in PBEsol, crystals that were too anharmonic for this method or had imaginary modes came out at 0.3 to 4 times the measured value."}, "notes": ["An element's sites are numbered in the order in which the structure lists them.", "Wavevectors q are in the reciprocal axes of the conventional cell.", "The remaining notes are on the crystal's structure and ground state.", "In a chromate or an alkali metal's vanadate, the gap in r²SCAN can be too wide, as four were by 15 to 23% in our tests."], "caution": "Some of these results are doubtful; see the notes after them.", "structure": {"cell": {"a": 8.368, "c": 11.354}, "sites": [["K", "4f", 0.1459, 0.1459, 0], ["K", "4g", 0.3189, 0.6811, 0], ["Mg", "4d", 0, 0.5, 0.25], ["V", "8j", 0.3579, 0.3579, 0.2114], ["O", "4e", 0, 0, 0.3457], ["O", "8j", 0.359, 0.359, 0.3565], ["O", "16k", 0.0891, 0.676, 0.3433]], "relaxed_in": "r²SCAN", "starting_structure": "a measured one from the Crystallography Open Database"}, "values": {"conductivity_W_per_m_K": null}, "ground_state": {"method": "r²SCAN", "program": "dft", "energy_above_hull_meV_per_atom": 0, "magnetic_order": "none"}, "notes_on_the_results": {"notes": ["The conductivity isn't settled, since the calculation gives its phonons a mean width of 9.3% of their frequencies, which is too wide for the method, whose limit is 8%. That width may be the method's error, since the crystal has stiff bonds, with phonons up to 1001 cm⁻¹, and where such bonds swing, as in a molecular ion, this method can overstate four-phonon scattering. Without four-phonon scattering, whose calculated rates are unsure once they are so high, the mean width would be 6.0%. The fitted force constants give no imaginary phonon.", "The solution itself came to 0.92 W/(m K), as a mean over directions. That and the figures below may be far off, and count as no values. In our tests, crystals that were too anharmonic mostly came out at 0.4 to 0.9 times their measured conductivities, but CuI at 4 times. The force constants were fitted to the forces in 30 randomly displaced supercells, with Born charges found by perturbation theory with r²SCAN.", "By direction, the solution came to 1.14 W/(m K) in the plane of a and b, and 0.46 along c.", "The heat capacity is 1.89 MJ/(m³ K). In displacements as large as classical thermal motion's, the cubic forces are 15% of the harmonic ones. The strongest bonds set that figure, which says little of a loosely held atom. Over all the modes, most of which carry little heat, the phonons' widths are on average 9.3% of their frequencies, and would be 6.0% without four-phonon scattering. Four-phonon collisions make 24% of the scattering of those that carry the heat.", "Half of the heat is carried by phonons below 129 cm⁻¹, and nine tenths below 427, in a spectrum that reaches 1001 and whose widest gap runs from 555 to 768. Half is carried by free paths of over 1.3 nm, in modes that hold 3.6% of the heat capacity. Half is carried by phonons that are faster than 2.1 km/s, and half by those that live longer than 0.71 ps. These medians follow whichever modes still carry the heat, so more scattering can raise them. Those figures are of the mean over directions. In the worst one, half of the heat is carried by modes that hold 0.65% of the heat capacity, and the carriers' velocities have a median component that way of 1.3 km/s, and their lifetimes a median of 0.98 ps. In the best, those are 2.2%, 1.7 km/s and 0.68 ps.", "By frequency, in steps of 50 cm⁻¹ from zero, the shares of the heat are 34, 13, 5, 7, 6, 10, 9, 4, 4 and 2%, with 5% above 500. By branch, counted from the lowest at each wavevector, the first 6 carry 11, 20, 2, 0, 0 and 1%, and the other 138 together 66%.", "These are the 8 modes with the largest shares of the heat on this mesh of 75 wavevectors, each with its number of equivalent wavevectors, its frequency, speed and lifetime, and their joint share: branch 2 at q = (1/5, 0, 0), ×4, 26 cm⁻¹, 3.0 km/s, 13 ps, 13.5%; branch 2 at q = (1/5, 0, 1/3), ×8, 34 cm⁻¹, 2.6 km/s, 2.5 ps, 3.9%; branch 1 at q = (1/5, 0, 1/3), ×8, 34 cm⁻¹, 2.2 km/s, 3.4 ps, 3.9%; branch 3 at q = (1/5, 0, 0), ×4, 37 cm⁻¹, 3.3 km/s, 1.6 ps, 2.0%; branch 1 at q = (1/5, 1/5, 0), ×4, 26 cm⁻¹, 2.2 km/s, 4.1 ps, 2.0%; branch 1 at q = (1/5, 0, 0), ×4, 18 cm⁻¹, 2.2 km/s, 3.3 ps, 1.8%; branch 2 at q = (1/5, 1/5, 0), ×4, 26 cm⁻¹, 2.5 km/s, 2.4 ps, 1.5%; branch 1 at q = (1/5, 1/5, 1/3), ×8, 34 cm⁻¹, 1.9 km/s, 1.7 ps, 1.2%. The modes nearest Γ also stand for the longer waves that the mesh misses, so their shares, and those of the lowest frequencies, depend on the mesh. The four-phonon rates are sampled at random, so the lifetime and share of a mode that is scattered mostly that way can be far off.", "It would be 23% higher without four-phonon scattering, 1% higher with one isotope of each element, and the same by relaxation times, which treat every collision as resisting the flow. Tunnelling between modes gives 55% of it, or 0.51 W/(m K), which is left out of the shares of the heat above. Our own correction for the longest sound waves, which phono3py's mesh samples poorly, gives 5% of the conductivity. In grains of 100 nm, whose walls scatter every phonon, it is 0.89 W/(m K), or 97% as much. That includes 0.51 W/(m K) of tunnelling, which was calculated again with the walls' scattering added to the modes' widths. Of the heat in those grains, tunnelling aside, half is carried below 157 cm⁻¹ and nine tenths below 431, and the lowest three branches carry 29%. With tunnelling, the conductivity within such a grain is 1.10 W/(m K) along a, 1.10 along b and 0.46 along c. Tunnelling isn't calculated again for the mean values without four-phonon scattering and with one isotope of each element, but is held at 0.51 W/(m K).", "By the fitted force constants, the lowest optical mode at Γ is 44 cm⁻¹, moving the atoms mostly perpendicular to c, with 96% of its kinetic energy on K (90% on K2); and the lowest mode of the waves that double the cell, at Z, is 28 cm⁻¹, moving the atoms mostly perpendicular to c, with 39% of its kinetic energy on O (23% on O3 and 10% on O2), 35% on V and 18% on K. Under 40 cm⁻¹ the fit can be off by tens of cm⁻¹, and can hide a weak instability. A mode can be low because its atoms are heavy, so these shares needn't show which atom is held most loosely.", "At 300 K its phonons are strongly damped. Heat then also shifts their frequencies, which is left out, and can change the value by a third or more. The widths and the four-phonon share may be too high, and the conductivity too low, since the crystal has stiff bonds, with phonons up to 1001 cm⁻¹, and where such bonds swing, as in a molecular ion, this method can overstate four-phonon scattering.", "A separate calculation of its harmonic spectrum, by frozen waves, found no imaginary mode at its own wavevectors."]}, "run_times": {"this_property": ["Drawing of randomly displaced supercells: 4 s on 4 vCPUs (AMD EPYC).", "r²SCAN single point, 34 runs: from 11 s (144 atoms, 1 k-point) to 50 s (240 atoms, 2 k-points) on 16 vCPUs, summing to 16 min.", "r²SCAN DFPT permittivity and Born charges with their ground state (48 atoms, 18 k-points, further k-points of its own for the field's response): 26 s on 16 vCPUs (AMD EPYC).", "phono3py and FourPhonon, phonon Boltzmann transport with three-phonon scattering and randomly sampled four-phonon processes, after a fit of force constants to given forces (48 atoms, 75 three-phonon q-points): 5.7 min on 16 vCPUs (AMD EPYC).", "Together these used 5.8 vCPU-hours."]}}